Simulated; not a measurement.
{"formula": "C8H8HoNO9", "space_group": "P-1", "property": "band gap", "method": {"name": "HSE06, without phonons or spin–orbit coupling", "program": "our DFT code", "known_error": "In our tests on six semiconductors with 4f electrons in the core, HSE06's gap was narrower than the measured one, mostly an edge of absorption, by 0.35 eV on average and by up to 0.6."}, "notes": ["Real 4f levels can lie within the gap, and absorb light below it.", "Coordinates of k are in the reciprocal axes of the conventional cell.", "The remaining notes are on the crystal's structure and ground state.", "Ho is calculated as trivalent, with its 4f electrons held in the core, so their moment and levels are left out. Its PAW file is pslibrary's, regenerated with an added f projector that was set by agreement with VASP."], "values": {"band_gap_eV": 3.83, "gap_type": "indirect, but nearly direct", "valence_top_at": "zone-boundary point k = (0, 0.5, 0)", "conduction_bottom_at": "zone-boundary point k = (0.5, 0, −0.5)", "least_direct_gap_eV": 3.85, "least_direct_gap_at": "zone-boundary point k = (0.5, 0, −0.5)"}, "structure": {"cell": {"a": 7.67, "b": 7.867, "c": 9.34, "alpha": 110.76, "beta": 96.71, "gamma": 94.25}, "sites": [["N", "2i", 0.0023, 0.2005, 0.379], ["H", "2i", -0.0186, 0.635, 0.3903], ["H", "2i", 0.0156, 0.9671, 0.8512], ["H", "2i", 0.1169, 0.2766, 0.3728], ["H", "2i", 0.2842, 0.0474, 0.0998], ["H", "2i", 0.333, 0.948, 0.2159], ["H", "2i", 0.3367, 0.6727, 0.8779], ["H", "2i", 0.4162, 0.069, 0.5953], ["H", "2i", 0.4687, 0.7988, 0.8262], ["Ho", "2i", 0.3582, 0.5273, 0.1927], ["C", "2i", 0.0461, 0.5418, 0.9487], ["C", "2i", 0.057, 0.7503, 0.4846], ["C", "2i", 0.0755, 0.9394, 0.7476], ["C", "2i", 0.212, 0.8447, 0.4672], ["C", "2i", 0.2272, 0.0408, 0.7392], ["C", "2i", 0.2964, 0.992, 0.6012], ["C", "2i", 0.3074, 0.2033, 0.8794], ["C", "2i", 0.4216, 0.427, 0.4875], ["O", "2i", 0.0446, 0.4551, 0.1697], ["O", "2i", 0.2082, 0.5999, 0.9941], ["O", "2i", 0.2442, 0.2274, 1.003], ["O", "2i", 0.2714, 0.7984, 0.3354], ["O", "2i", 0.2993, 0.4081, 0.3768], ["O", "2i", 0.3804, 0.0048, 0.149], ["O", "2i", 0.4248, 0.341, 0.5754], ["O", "2i", 0.4203, 0.6723, 0.8058], ["O", "2i", 0.4278, 0.3148, 0.8704]], "relaxed_in": "r²SCAN+rVV10", "starting_structure": "a measured one from the Crystallography Open Database"}, "ground_state": {"method": "r²SCAN+rVV10", "program": "our DFT code", "energy_above_hull_meV_per_atom": 131, "band_gap_eV": 2.96, "magnetic_order_without_4f_moments": "none"}, "run_times": {"this_property": ["Our DFT code, HSE06 single point with band energies (54 atoms, 18 k-points, bands at 8 k-points): 5.6 min on 32 vCPUs (AMD EPYC)."]}}